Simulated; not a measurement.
{"fragment": "Mo((CH3)3CN)2(N(CH3)2)", "formula": "MoC10H24N3", "face": "Mo(110)", "about": "Part of a network of reactions for the thermal atomic layer deposition of Mo on itself. The slab was cut from the crystal at rev-vdW-DF2's lattice (a = 3.149 Å), and is 6.7 Å thick, with its lowest 50% of atoms held. In rev-vdW-DF2's tests of this slab with Cl, CO and an adatom, a finer k-mesh than the energies' moved an energy of adsorption by up to 0.03 eV (1.5%), a wider cell (where the site was the same) by 0.02 eV (0.8%), and more held layers by 0.02 eV (0.9%), where the percentages are of those energies' mean size. ", "method": "Plane-wave PAW DFT. rev-vdW-DF2 made the structures and vibrations, from starts that learned potentials proposed, and r²SCAN+rVV10, optB88-vdW and RPBE are single points on those structures. optB88-vdW is close kin to rev-vdW-DF2, so their agreement shows little, and RPBE has no dispersion, so it binds large fragments too weakly. A star marks what is adsorbed. Each fragment is alone in its cell on a clean face, where a film that grows is crowded and rough. Energies are electronic, with no zero-point energy unless they say so. The slab is Mo100, with its lowest 50 atoms held, in a cell of 1.75 nm² by 25 Å, with a dipole correction. Its k-mesh is 2×2 shifted for structures and 3×3 for energies, which are extrapolated from a Gaussian smearing of 0.2 eV. Each energy had a search for lower electronic states. rev-vdW-DF2's also tested for a magnet, and the other methods have spin only where it found one. Free molecules and solids were relaxed in rev-vdW-DF2 too, in cells and meshes of their own, and each method has one cutoff for them and the slab. Atoms count as bonded within 1.22 times the sum of their covalent radii plus 0.1 Å, and hollows of different stacking aren't told apart. Wavenumbers are with the slab held still, so by the reduced mass the stretch of a bond to one of its atoms is too low, by up to about half where that atom is much the lighter.", "search": "The learned potential PET-MAD relaxed 64 starts, which were made by docking it at random sites. It then tried 32 changes to the lowest. Another learned potential relaxed 96 more starts. DFT relaxed 4 of the proposed structures.", "known_errors": ["Against 9 binding energies of H, O and small molecules on Ru, Rh and Ir, derived from measurements, the mean absolute error was 0.33 eV (29% of the mean size) in rev-vdW-DF2, 0.49 (43%) in r²SCAN+rVV10, 0.33 (29%) in optB88-vdW and 0.29 (25%) in RPBE. In rev-vdW-DF2, all of them were too strong. RPBE's error is mostly that of NH₃ and two alkanes, which it binds too weakly or not at all. In rev-vdW-DF2, 7 differences between them of over 0.2 eV (0.61 on average) were 25% off, and 100% had the right sign. So rev-vdW-DF2 missed our pass mark (0.2 eV and 25%, with differences under 50% off and 85% right in sign). Trends between faces are barely tested. No measured case had a halogen, a precursor or a large ligand, or was on Mo or a compound.", "In all 26 whole reactions that were checked against tabulated enthalpies (of metal halides, carbonyls and RuO₄), all four methods put the way from the gaseous precursor to the film too far uphill, by a mean 1.6 to 1.9 eV a molecule (47% to 57% of the mean size). Their spread doesn't show this error, and how it's shared among the steps is unknown.", "A random 75 early fragments were searched again, about three times as hard and from another seed. In rev-vdW-DF2 that found a state over 0.1 eV lower (3% of a mean formation energy) in 6 of them, by at most 0.8 eV. The larger ones among them had had about 50 to 65 starts on PET-MAD, where later ones have 112."], "first_starts_that_became_something_else_on_PET-MAD": {"Mo((CH3)3CN)(N(CH3)2)* + (CH3)3CN*": 4, "Mo((CH3)3CN)2* + N(CH3)2*": 1}, "formation_energy_eV": {"reaction": "Mo(solid) + 10 CH4(g) + 3 NH3(g) → Mo((CH3)3CN)2(N(CH3)2)* + 12.5 H2(g)", "rev-vdW-DF2": 4.25, "r²SCAN+rVV10": 4.91, "optB88-vdW": 3.99, "RPBE": 9.59, "range": "5.60 eV, 99% of their mean size (0.92 eV without RPBE)", "signs": "agree"}, "in_rev-vdW-DF2": {"bonded": "Mo to 4 Mo; N to 2 Mo (×2); N to 1 Mo", "bonds_to_the_slab_Å": {"Mo1–Mo(s)": [2.43, 2.57, 2.73, 3.27], "N15–Mo(s)": [2.1, 2.27], "N29–Mo(s)": [2.19, 2.22], "N34–Mo(s)": [2.22]}, "own_bonds_Å": {"C2–C6": 1.54, "C6–C7": 1.53, "C6–C11": 1.54, "Mo1–N15": 2.13, "C6–N15": 1.5, "C16–C20": 1.53, "C20–C21": 1.53, "C20–C25": 1.54, "Mo1–N29": 2.02, "C20–N29": 1.5, "Mo1–N34": 2.17, "C30–N34": 1.46, "N34–C35": 1.47}, "bader_charge_e": -1.45, "bader_charges_e": {"Mo1": 0.99, "C2": 0.01, "C6": 0.34, "C7": -0.01, "C11": -0.03, "N15": -1.16, "C16": 0.01, "C20": 0.34, "C21": -0.06, "C25": 0.01, "N29": -1.22, "C30": 0.28, "N34": -1.09, "C35": 0.29}, "work_function_eV": {"clean": 4.84, "with_it": 3.62}, "d_band_centre_of_the_bonded_atoms_when_clean_eV": -0.2, "largest_move_of_a_slab_atom_Å": 0.22, "wavenumbers_cm-1": "57 66 72 77 94 102 106 131 133 155 167 186 189 206 209 219 228 249 253 262 269 272 282 289 298 316 337 359 364 374 382 403 410 482 483 493 502 507 550 575 750 764 857 873 875 892 895 900 906 909 917 980 982 992 999 1002 1057 1097 1109 1132 1138 1174 1185 1189 1194 1199 1282 1287 1324 1336 1352 1357 1359 1373 1385 1389 1400 1411 1417 1420 1421 1423 1426 1431 1435 1443 1446 1447 1458 1467 2644 2691 2806 2833 2854 2868 2883 2886 2890 2900 2902 2921 2925 2942 2965 2970 2975 2981 2984 2989 2990 3005 3018 3031", "poses_and_their_eV_above_it_on_the_structures_mesh": [["Mo to 4 Mo; N to 2 Mo (×2); N to 1 Mo", 0.0], ["Mo to 4 Mo; N to 1 Mo (×2); N to 2 Mo", 0.0]], "structure_Å": "Mo1 0.00 0.00 1.93; C2 -3.20 -2.13 3.57; H3 -3.31 -2.75 4.47; H4 -3.47 -1.10 3.83; H5 -3.90 -2.49 2.81; C6 -1.76 -2.21 3.05; C7 -1.41 -3.67 2.81; H8 -0.38 -3.79 2.41; H9 -2.16 -4.16 2.14; H10 -1.47 -4.26 3.74; C11 -0.80 -1.65 4.11; H12 0.26 -1.77 3.79; H13 -0.90 -2.18 5.07; H14 -1.01 -0.58 4.32; N15 -1.62 -1.38 1.80; C16 3.33 -1.11 3.62; H17 2.46 -1.72 3.89; H18 3.98 -1.01 4.50; H19 3.89 -1.65 2.84; C20 2.90 0.27 3.11; C21 4.14 1.10 2.76; H22 3.84 2.08 2.33; H23 4.81 0.52 2.07; H24 4.77 1.31 3.64; C25 2.13 1.02 4.21; H26 1.21 0.49 4.49; H27 1.87 2.03 3.87; H28 2.75 1.11 5.12; N29 2.02 0.11 1.91; C30 -2.79 1.39 2.84; H31 -3.29 0.56 2.30; H32 -3.37 2.32 2.72; H33 -2.79 1.12 3.92; N34 -1.43 1.58 2.33; C35 -0.85 2.72 3.06; H36 0.17 2.92 2.72; H37 -0.84 2.53 4.15; H38 -1.45 3.64 2.88; Mo(s) -0.25 -1.43 -0.02; Mo(s) -1.14 1.43 0.13; Mo(s) 2.48 -1.25 0.21; Mo(s) 1.58 1.26 0.10; Mo(s) -2.91 -1.26 0.16"}, "run_times": ["a search for a fragment's poses with the learned potential PET-MAD (138 atoms): 463 s on 16 vCPUs (AMD EPYC).", "relaxations with a learned potential, and not DFT (138 atoms): 22 s on one shared H100.", "rev-vdW-DF2 relaxation of a slab, 5 runs (100 to 138 atoms): 112 to 776 s each on 16 vCPUs (AMD EPYC).", "rev-vdW-DF2 single point on a slab, with a search for lower electronic states, 4 runs (100 to 138 atoms): 64 to 798 s each on 16 vCPUs (AMD EPYC).", "r²SCAN+rVV10 single point on a slab, with a search for lower electronic states, 2 runs (100 to 138 atoms): 253 to 396 s each on 16 vCPUs (AMD EPYC).", "optB88-vdW single point on a slab, with a search for lower electronic states, 2 runs (100 to 138 atoms): 78 to 111 s each on 16 vCPUs (AMD EPYC).", "RPBE single point on a slab, with a search for lower electronic states, 2 runs (100 to 138 atoms): 63 to 81 s each on 16 vCPUs (AMD EPYC).", "rev-vdW-DF2 force constants of an adsorbate by finite differences in the DFT code, 7 runs (138 atoms): 852 to 1,461 s each on 16 vCPUs (AMD EPYC)."]}